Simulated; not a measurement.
{"formula": "BaGaSn", "space_group": "P-6m2", "property": "electric field gradients and quadrupole couplings", "method": {"name": "r²SCAN", "program": "dft", "known_error": "In our tests on 74 crystals, 83 quadrupole couplings of various elements lay typically 10% from the measured ones, and within 25% four times in five, though small ones can be far off."}, "notes": ["The gradients are for atoms at rest. Vzz is the tensor's principal value of largest size. A coupling is the size of eQVzz/h, for the isotope's tabulated quadrupole moment Q (Stone, IAEA, INDC(NDS)-0833, 2021).", "Spin–orbit coupling is left out, which can move the gradients at and beside Sn. In our tests it moved some heavy elements' by next to nothing, and Bi's in Bi₂Se₃ by over half."], "caution": "Some of these results are doubtful; see the notes after them.", "values": {"sites": {"Ba": {"Vzz_1e21_V_per_m2": 2.24, "asymmetry": 0.0, "isotope": "137Ba", "quadrupole_coupling_size_MHz": 12.8, "highest_NQR_line_MHz": 6.4}, "Ga": {"Vzz_1e21_V_per_m2": -1.5, "asymmetry": 0.0, "Vzz_axis": "along c", "isotope": "69Ga", "quadrupole_coupling_size_MHz": 6.2, "highest_NQR_line_MHz": 3.1}, "Sn": {"Vzz_1e21_V_per_m2": -11.4, "asymmetry": 0.0}}}, "structure": {"cell": {"a": 4.616, "c": 5.173}, "sites": [["Ba", "1a", 0, 0, 0], ["Ga", "1d", "1/3", "2/3", 0.5], ["Sn", "1f", "2/3", "1/3", 0.5]], "relaxed_in": "r²SCAN", "starting_structure": "a guess, made by putting other elements into another crystal's structure, and relaxing or resizing it with learned potentials"}, "ground_state": {"method": "r²SCAN", "program": "dft", "energy_above_hull_meV_per_atom": 28, "magnetic_order": "none"}, "notes_on_the_results": {"notes": ["At Ga, a coarser mesh of k-points changes the gradient by 5%.", "By Löwdin's projections, Ga's p orbital along the axis of Vzz holds 0.86 electrons, and the two across it 0.71 each on average. These counts move charge from anions to cations, so they compare only between sites with like neighbours, and to about 0.03 electron. In our tests an imbalance of under 0.2 electron followed the gradient poorly.", "At Ba and Sn, a coarser mesh of k-points may change the gradient by up to a quarter, or by 0.04 × 10²¹ V/m² where it is small.", "The remaining notes are on the crystal's structure and ground state.", "The crystal lies 28 meV per atom above another structure of this formula, one built by analogy with a form of BaGaGe, in space group P6_3/mmc."]}, "run_times": {"this_property": ["r²SCAN single point with electric field gradients (3 atoms, 12,672 k-points): 12 s on 16 vCPUs (AMD EPYC).", "r²SCAN single point with electric field gradients (3 atoms, 5,184 k-points): 43 s on 4 vCPUs (Intel Xeon).", "r²SCAN single point (3 atoms, 2,925 k-points): 39 s on 4 vCPUs (Intel Xeon).", "Together these used 8.7 vCPU-minutes."]}}